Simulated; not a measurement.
{"formula": "TlC3ON3", "space_group": "C2/c", "property": "refractive index and optical absorption", "method": {"name": "r²SCAN by independent particles, moved to HSE06's gap, without excitons, local fields, phonons or spin–orbit coupling", "program": "dft", "known_error": "In our tests on 54 crystals with direct gaps over 1.2 eV, it missed the refractive index measured below the gap by 3% on average, while Abbe numbers were about a quarter too high, and absorption near the edge was often only half the measured."}, "notes": ["Local fields, which are strong in a molecule or a molecular ion, would lower the index most along its bonds, and can halve the birefringence, though they hardly changed a carbonate's. If p, d or f levels of Tl form a band edge, spin–orbit coupling mixes them, which can brighten a weak or forbidden transition, though not one that parity forbids, and can shrink the spread between polarisations.", "The onsets share the error of HSE06's gap. In our tests on 150 semiconductors to which it gave 1 to 4 eV, HSE06 missed the measured gap by 0.3 eV on average, and was up to about 1 eV too narrow in ionic ones.", "Coordinates of k are in the reciprocal axes of the conventional cell.", "The remaining notes are on the crystal's structure and ground state.", "The gap in r²SCAN is typically 20 to 30% too narrow, by our tests."], "structure": {"cell": {"a": 15.444, "b": 8.208, "c": 10.583, "beta": 130.44}, "sites": [["Tl", "8f", 0.1642, 0.0604, 0.323], ["C", "8f", 0.0335, 0.2771, 0.9332], ["C", "8f", 0.0707, 0.3409, 0.6205], ["C", "8f", 0.1218, 0.4721, 0.7328], ["O", "8f", 0.0727, 0.1714, 0.4587], ["N", "8f", 0.1211, 0.2861, 0.562], ["N", "8f", 0.1198, 0.2229, 0.9822], ["N", "8f", 0.1616, 0.4173, 0.3225]], "relaxed_in": "r²SCAN", "starting_structure": "a measured one from the Crystallography Open Database"}, "values": {"refractive_index_at_long_wavelengths": 1.93, "electronic_permittivity": 3.73, "refractive_index_at_589_nm": 2.02, "refractive_index_at_589_nm_by_polarisation": {"at 61° from c": 1.94, "along b": 2.0, "at 21° from a": 2.11}, "birefringence_at_long_wavelengths": 0.126, "birefringence_at_589_nm": 0.167, "abbe_number": 13, "onset_of_direct_absorption_at_1_per_μm_eV": 2.88, "onset_above_band_gap_eV": 0.02, "onset_of_direct_absorption_at_10_per_μm_eV": 4.09, "direct_absorption_at_589_nm_per_μm": 0, "efficiency_of_an_ideal_solar_cell_0.5_μm_thick_by_direct_absorption_percent": 5.4}, "ground_state": {"method": "r²SCAN", "program": "dft", "energy_above_hull_meV_per_atom": 579, "magnetic_order": "none"}, "notes_on_the_results": {"notes": ["Every transition is moved up by 1.07 eV, which makes the least direct gap 2.86 eV, as in HSE06. That is also its band gap, to within 0.02 eV.", "The transition across r²SCAN's least direct gap, at the zone-boundary point k = (1, 0, 0), is weak: its Kane energy 2|p|²/m is 0.18 eV, as a mean over polarisations. The first transition at that point whose mean Kane energy is 1 eV or more lies 1.47 eV higher.", "Some polarisation reaches 1 per μm at 2.86 eV, and at 3.17 eV all of them do, a spread of 0.31 eV. The first polarisation lies perpendicular to the ab plane and the last at 3° from c, 44° apart.", "Up to 10 eV, the mean ε₂, smoothed by 0.1 eV, has peaks of 6.2 at 4.4 eV, 4.7 at 6.6 eV and 4.9 at 8.4 eV.", "Sunlight (AM1.5G) offers 2.7 mA/cm² above the band gap of 2.85 eV, of which a film 500 nm thick on a mirror, with no reflection at its front, absorbs 2.3. With only the radiative loss of a perfect absorber with that gap, a film's efficiency would be 5.4%."]}, "run_times": {"this_property": ["HSE06 single point with band energies (32 atoms, 3×3×3 k-mesh, bands at 6 k-points): 29 s on 32 vCPUs (AMD EPYC).", "r²SCAN single point with independent-particle optics, 2 runs (32 atoms, 45 k-points): 16 s (1 k-point for the optics, 48 empty bands) and 3.1 min (105 empty bands, k·p interpolation between the k-points) on 16 vCPUs (AMD EPYC).", "Together these used 69 vCPU-minutes."]}}